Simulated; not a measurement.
{"formula": "Ba2CaOsO6", "space_group": "Fm-3m", "property": "surface energy and work function", "of": {"face": "(1 0 0)", "terminations": ["half a plane of O, with 2 Ba at 0.17 Å beneath it as cut", "half a plane of O, with CaOsO4 at 1.92 Å beneath it as cut"]}, "method": {"name": "r²SCAN on a slab", "program": "dft", "known_error": "In our r²SCAN tests on four faces of Fe and Ni, work functions were 0.25 to 1.0 eV too low, and Fe's mean surface energy matched measurement; other magnets' are untested."}, "notes": ["The slab was started in the crystal's magnetic order, and no other was tried at the face.", "The surface stress is rough: in our test on one face of a metal, it went from 0.8 to 1.9 N/m with the mesh and the thickness.", "The moments are sizes, for each element's outermost atoms, however deep those lie. Each is within a sphere whose radius is about 0.4 of its atom's shortest bond, so a change in that bond at the face changes the value by that alone.", "The cut leaves half of one plane on each side, and a face that ends in a whole plane can have very different values.", "The cut breaks 28.6 Ba–O (2.96 Å), 4.3 Ca–O (2.26 Å) and 1.4 Os–O (1.92 Å) bonds per nm², for the two new faces together.", "The slab's two sides differ, so its energy and stress are their means, and any pair of numbers is in the order of the terminations.", "The slab is bare and stoichiometric. A learned potential (PET-OMat) chose its cut and starting positions, from which r²SCAN relaxed it, with its middle held. A reconstruction may have been missed, and no other thickness was tried.", "The values leave out spin–orbit coupling.", "The remaining notes are on the crystal's structure and ground state.", "Without a U, r²SCAN can turn an insulating oxide or halide with moments into a metal.", "The magnetic orders were compared without spin–orbit coupling, which is strong on Os, and can change which is lowest.", "r²SCAN can give a metal moments that are too large, or that the real one lacks, and can choose the wrong order."], "caution": "Some of these results are doubtful; see the notes after them.", "structure": {"cell": {"a": 8.365}, "sites": [["Ba", "8c", 0.25, 0.25, 0.25], ["Ca", "4a", 0, 0, 0], ["Os", "4b", 0.5, 0.5, 0.5], ["O", "24e", 0.2705, 0, 0]], "relaxed_in": "r²SCAN", "starting_structure": "a measured one from the Crystallography Open Database", "slab": {"atoms": 60, "thickness_A": 12.5, "surface_cell": {"a": 8.36, "b": 8.36, "gamma": 90.0}}}, "values": {"mean_surface_energy_J_per_m2": 1.12, "work_function_eV": [1.85, 4.56], "mean_tensile_surface_stress_averaged_over_directions_N_per_m": 0.9, "outer_atoms_move_out_from_slab_middle_A": [{"O": -0.02}, {"O": -0.23}], "moment_within_spheres_of_topmost_atoms_μB": [{"Os": 1.31}, {"Os": {"least": 0.1, "greatest": 0.69}}], "their_moment_within_spheres_in_the_crystal_μB": [{"Os": 0.9}, {"Os": 0.9}]}, "ground_state": {"method": "r²SCAN", "program": "dft", "energy_above_hull_meV_per_atom": 0, "magnetic_order": "ferromagnetic", "kind_of_order_is_decided_in_this_method": false}, "notes_on_the_results": {"notes": ["Those differ slightly, which adds to the error of any difference between the runs, and can by itself fail a check.", "Another cut of this face gives 1.09 J/m², as the mean of its two sides.", "The remaining notes are on the crystal's structure and ground state.", "The magnetic order is undecided, since the lowest states are too close to rank with confidence.", "The Os ions lie on a symmetry axis and, by a rough count from the net moment, may have their d level partly filled. Uniform strains that split it led to no clearly lower state, but no run started from a Jahn–Teller distortion that alternates from ion to ion. So r²SCAN could have missed a gap that needs such a distortion, or an order of the orbitals or charges."]}, "run_times": {"this_property": ["The learned potential PET-OMat, first guess at the structure, which DFT may not use (10 atoms): 9 s on 4 vCPUs (AMD EPYC).", "The learned potential PET-OMat, screening and relaxations of candidate slabs, 3 runs (at most 96 atoms): from 59 s (1 face) to 3.0 min (7 faces) on 16 vCPUs (AMD EPYC), summing to 6.3 min.", "r²SCAN relaxation in a fixed cell, 4 runs (spin-polarised, cell with vacuum): from 33 s (30 atoms, 49 k-points, 4 steps) to 4.4 min (60 atoms, 28 k-points, 6 steps) on 16 vCPUs, summing to 8.8 min.", "r²SCAN single point, 9 runs (spin-polarised): from 26 s (10 atoms, 1,400 k-points) to 3.2 min (60 atoms, 60 k-points, cell with vacuum) on 16 vCPUs, summing to 14 min.", "r²SCAN relaxation in a fixed cell (30 atoms, 49 k-points, spin-polarised, cell with vacuum, 6 steps): 4.6 min on 16 vCPUs (AMD EPYC).", "r²SCAN single point (30 atoms, 100 k-points, spin-polarised, cell with vacuum): 3.4 min on 16 vCPUs (AMD EPYC).", "Together these used 10 vCPU-hours.", "These runs were for 5 cuts of its faces together."]}}